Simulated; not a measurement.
{"formula": "KNbO3", "space_group": "Pm-3m", "property": "relaxed structure and ground state", "method": {"name": "r²SCAN0", "program": "dft", "in_general": "The crystal is relaxed with density functional theory in a plane-wave PAW code, using r²SCAN0, a hybrid of r²SCAN with a quarter of exact exchange, with spin. DFT starts from a learned potential's guess (PET-MAD or PET-OMat) where that lies near the starting structure, and from the starting structure too where the guess goes far. A few collinear magnetic orders are tried wherever a moment survives, and the relaxation keeps the starting symmetry unless such an order lowers it. All this is at 0 K, for perfectly ordered crystals, without zero-point energy, spin–orbit coupling, a Hubbard U or long-range dispersion forces. Here r²SCAN relaxes each crystal first and searches its magnetic orders. r²SCAN0 then relaxes it again on a coarser k-mesh, and its energy is corrected to the usual mesh by the change that r²SCAN shows between the two. In HSE06, where we tested it, that leaves an error of about 2 meV per atom in an insulator, and up to 20 in a metal. Where both functionals give a crystal no moments and a gap of over 0.15 eV, and r²SCAN shows that the coarser mesh displaces its structure, that is corrected in the same way."}, "structure": {"cell": {"a": 3.966}, "sites": [["K", "1a", 0, 0, 0], ["Nb", "1b", 0.5, 0.5, 0.5], ["O", "3c", 0, 0.5, 0.5]], "relaxed_in": "r²SCAN0", "starting_structure": "a calculated one from the Materials Project", "before_relaxation": {"space_group": "Pm-3m", "cell": {"a": 4.09}, "sites": [["K", "1a", 0, 0, 0], ["Nb", "1b", 0.5, 0.5, 0.5], ["O", "3c", 0, 0.5, 0.5]]}}, "values": {"volume_Å3_per_atom": 12.48, "density_g_per_cm3": 4.79, "formation_energy_eV_per_atom": -2.782, "band_gap_eV": 3.94, "least_direct_gap_eV": 4.64, "magnetic_order": "none"}, "measured": ["Measured at an unlisted temperature, in space group Amm2: a = 3.971 Å, b = 5.697 Å and c = 5.720 Å (Katz and Megaw, Acta Crystallographica, 1967; COD 2310011). The relaxed volume is 3.6% smaller. The relaxed crystal is more symmetric than the measured one: its cell's shape differs by strains of up to 1.1%, and its atoms are displaced by up to 0.12 Å."], "notes_on_the_results": {"notes": ["Relaxed KNbO₃: space group Pm-3m, 5 atoms in the primitive cell, 12.48 Å³ per atom, 4.79 g/cm³", "Neighbours: K has 12 O at 2.80 Å [KO₁₂ cuboctahedron]. Nb has 6 O at 1.98 Å [NbO₆ octahedron]. O has 2 Nb at 1.98 Å (180° apart) and 4 K at 2.80 Å. The shortest K–Nb distance is 3.43 Å, K–K 3.97 Å and Nb–Nb 3.97 Å.", "Formation energy: −2.782 eV per atom, from bcc K (space group Im-3m), bcc Nb (space group Im-3m) and O₂ molecules.", "Magnetism: no moments.", "r²SCAN had relaxed the crystal to 12.76 Å³ per atom.", "Band gap (r²SCAN0): 3.94 eV, indirect, from R to Γ. The least direct gap is 4.64 eV, at Γ. On this structure r²SCAN's gap is 2.00 eV, and its least direct gap is 2.68 eV."]}, "run_times": {"this_calculation": ["The learned potential PET-MAD, first guess at the structure, which DFT may not use (5 atoms): 11 s on 4 vCPUs (AMD EPYC).", "r²SCAN single point, 4 runs (5 atoms): from 1 s (5×5×5 k-mesh) to 3 s (686 k-points) on 4 vCPUs, summing to 9 s.", "r²SCAN relaxation (5 atoms, 128 k-points, 4 steps): 3 s on 4 vCPUs (AMD EPYC).", "r²SCAN0 relaxation (5 atoms, 5×5×5 k-mesh, 4 steps): 21 s on 16 vCPUs (AMD EPYC).", "r²SCAN single point with band energies, 2 runs (5 atoms, 128 k-points): 2 s (bands at 4 k-points) and 3 s (bands at 44 k-points) on 4 vCPUs.", "r²SCAN0 single point (5 atoms, 128 k-points): 3 s on 16 vCPUs (AMD EPYC).", "Together these used 8.3 vCPU-minutes."]}}